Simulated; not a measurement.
{"formula": "AgGaSe2", "space_group": "I-42d", "property": "band gap under pressure", "method": {"name": "r²SCAN, from cells of slightly less and more volume with the shape and atoms relaxed, at 0 K", "program": "dft", "known_error": "In our tests of r²SCAN on nine mostly stiff crystals without moments, the gap's dE/d ln V was on average 1.0 eV from the measured one and its dE/dP 7 meV per GPa, though a soft crystal's error per GPa can be many times that."}, "notes": ["The remaining notes are on the crystal's structure and ground state.", "r²SCAN puts Cu's and Ag's filled d levels too high, so such a compound's gap is typically 0.6 to 1.1 eV too narrow, and can close."], "structure": {"cell": {"a": 6.016, "c": 10.995}, "sites": [["Ag", "4a", 0, 0, 0], ["Ga", "4b", 0, 0, 0.5], ["Se", "8d", 0.2823, 0.25, 0.125]], "relaxed_in": "r²SCAN", "starting_structure": "a measured one from the Crystallography Open Database"}, "values": {"gap_slope_with_pressure_meV_per_GPa": 47.9, "gap_slope_with_log_volume_eV": -2.76, "least_direct_gap_slope_with_log_volume_eV": -2.76, "hydrostatic_bulk_modulus_GPa": 57.5}, "measured": ["Measured: bulk modulus 59.8 GPa (chalcopyrite).", "Measured: bulk modulus 65 GPa (chalcopyrite).", "Measured: pressure slope of the gap 53 meV/GPa (chalcopyrite, 300 K)."], "ground_state": {"method": "r²SCAN", "program": "dft", "energy_above_hull_meV_per_atom": 0, "band_gap_eV": 0.84, "magnetic_order": "none"}, "notes_on_the_results": {"notes": ["With 2% less and more volume (steps of 0.02 in ln V), and the shape and atoms relaxed, the pressure changes by +1.20 and −1.10 GPa, which is a bulk modulus of 57.5 GPa. Each 1% of volume changes a by 0.28% and c by 0.45%.", "The r²SCAN gap changes by +56 meV when squeezed and by −54 meV when stretched, so dE/d ln V is −2.76 eV and dE/dP is 47.9 meV per GPa.", "The gap stays direct, so the least direct gap has nearly the same slope."]}, "run_times": {"this_property": ["r²SCAN relaxation in a fixed cell, 7 runs (8 atoms, 200 k-points): from 12 s (1 step) to 68 s (2 steps) on 4 vCPUs (AMD EPYC), summing to 3.1 min.", "r²SCAN single point with band energies, 3 runs (8 atoms, bands at 37 k-points): from 10 s (5×5×5 k-mesh) to 30 s (147 k-points) on 4 vCPUs (AMD EPYC), summing to 51 s.", "Together these used 16 vCPU-minutes."]}}